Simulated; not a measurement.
{"formula": "K3SmAs2S8", "space_group": "C2/c", "property": "the band gap in LAK, TASK, mTASK or HLE17, semilocal stand-ins for a hybrid", "method": {"name": "a meta-GGA made for gaps, starting from the crystal as relaxed in r²SCAN+rVV10", "program": "VASP 6.6.1", "settings": {"functional": "TASK"}, "run_in": "TASK", "in_general": "Each meta-GGA is self-consistent on the ground state's structure and magnetic order, without spin–orbit coupling. Against measured gaps, our mean signed errors for s–p semiconductors and for insulators over 4.5 eV were: TASK +0.1 and −0.5 eV, mTASK +0.4 and +0.5, LAK −0.2 and −2.4, HLE17 −0.3 and −1.7, and r²SCAN −0.6 and −2.5. All were low for oxides with empty d shells, and TASK averaged −0.7 in oxides and fluorides. VASP gives the levels, and our own scripts find the band edges. Any check in GPAW calls Libxc through a wrapper of our own for LAK and HLE17, and makes some of its PAW files afresh.", "caveats": ["Our PAW files hold the 4f electrons of Sm in the core, as those of a trivalent ion, so its 4f moments and levels are left out unless a method treats that shell by name."]}, "structure": {"cell": {"a": 10.365, "b": 18.595, "c": 8.753, "beta": 116.46}, "sites": [["K", "4a", 0, 0, 0], ["K", "4e", 0, 0.2362, 0.25], ["K", "4e", 0, 0.4957, 0.25], ["Sm", "4e", 0, 0.7435, 0.25], ["As", "8f", 0.219, 0.3785, 0.1047], ["S", "8f", 0.0118, 0.3576, 0.5161], ["S", "8f", 0.1833, 0.1755, 0.6488], ["S", "8f", 0.2005, 0.1714, 0.0618], ["S", "8f", 0.2456, 0.0085, 0.872]], "relaxed_in": "r²SCAN+rVV10", "starting_structure": "a measured one from the Crystallography Open Database"}, "values": {"band_gap_in_TASK_in_eV": 2.68, "excess_of_the_least_direct_gap_over_the_band_gap_in_TASK_in_eV": 0.1}, "notes_on_the_results": {"notes": ["Band gap in TASK, by VASP, on the structure that r²SCAN+rVV10 gave: 2.68 eV, indirect, from the zone-boundary point k = (0, 1, 0) to Γ. The least direct gap is 2.79 eV, at the zone-boundary point k = (0, 1, 0). Here k is in the reciprocal axes of the conventional cell.", "Band gap in r²SCAN+rVV10 itself, by our DFT code in the ground state: 2.00 eV, indirect, from the zone-boundary point k = (0, 1, 0) to Γ."]}, "run_times": {"this_calculation": ["VASP, TASK ground state and band-edge search (28 atoms, 16 k-points): 27 min on 16 vCPUs (AMD EPYC)."]}}